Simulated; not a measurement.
{"material": "amorphous Zr₄₁Hf₃₇La₂₂ oxide", "nominal_atomic_percent": {"Hf": 12.8, "La": 7.61, "O": 65.4, "Zr": 14.19}, "how_its_cells_were_made": "The learned potential PET-MAD-S 1.6 cooled 6 melts of about 101 atoms (starting temperature 4200 to 4500 K) at 93 to 300 K/ps, with its pressure corrected to DFT's, to 45% of their starting temperature, and then to 300 K in a few ps. VASP, in r²SCAN+rVV10 without spin, then relaxed each glass's atoms and volume at 0 K. Springs kept the hot anions from pairing. So fast a quench leaves more disorder than a real glass has, and the composition may really crystallise or unmix.", "cell": "Number 2 of 6. One cell's values scatter about the glass's.", "atoms_in_the_cell": {"Hf": 13, "La": 8, "O": 66, "Zr": 14}, "structure": {"method": "A learned potential's quench, last relaxed in r²SCAN+rVV10 by our DFT code.", "cubic_cell_side_angstrom": 10.933, "positions_angstrom": {"Hf": [[7.94, 1.85, 2.79], [1.95, 1.95, 7.69], [8.72, 2.43, 7.65], [8.87, 5.17, 4.73], [2.94, 3.18, 10.65], [9.19, 8.73, 10.3], [3.92, 6.29, 10.09], [6.22, 3.45, 5.24], [6.1, 9.13, 8.49], [0.93, 7.31, 8.65], [1.36, 6.77, 0.88], [6.41, 4.12, 0.11], [0.75, 6.92, 4.31]], "La": [[0.38, 3.73, 2.49], [7.5, 0.77, 10.58], [4.07, 5.35, 2.71], [5.94, 8.31, 1.22], [3.15, 10.18, 9.99], [2.29, 9.74, 2.78], [9.36, 9.34, 2.99], [6.52, 10.8, 5.42]], "O": [[5.64, 4.17, 7.13], [5.85, 5.5, 9.52], [7.23, 9.42, 10.17], [8.84, 4.29, 8.41], [1.63, 9.04, 7.77], [0.3, 10.67, 3.48], [6.6, 2.77, 9.47], [9.74, 10.49, 9.4], [4.42, 4.41, 0.49], [3.55, 7.01, 1.14], [6.7, 7.41, 7.29], [3.86, 1.96, 6.54], [9.72, 0.92, 6.93], [0.56, 8.0, 2.44], [7.62, 9.75, 7.21], [7.5, 8.68, 4.74], [9.49, 10.32, 0.8], [1.45, 10.61, 0.64], [2.13, 8.36, 4.75], [8.65, 0.6, 4.23], [10.87, 7.68, 10.58], [1.04, 6.63, 6.52], [6.7, 5.74, 1.33], [6.51, 2.47, 1.36], [6.91, 2.02, 6.68], [0.82, 2.34, 4.35], [0.17, 5.48, 8.78], [7.89, 3.44, 3.99], [0.26, 3.04, 8.11], [9.37, 2.04, 9.68], [2.28, 7.76, 10.14], [9.29, 5.28, 2.79], [6.88, 0.05, 2.1], [1.07, 0.57, 9.02], [3.35, 1.56, 9.14], [9.7, 7.32, 4.51], [9.0, 6.14, 6.65], [5.04, 8.04, 9.99], [3.95, 1.73, 0.65], [5.31, 7.32, 3.22], [9.39, 3.54, 6.05], [1.71, 5.81, 2.82], [5.91, 1.81, 3.99], [8.45, 4.27, 10.93], [0.9, 2.72, 0.04], [8.43, 7.99, 1.27], [2.77, 3.26, 2.75], [3.13, 6.52, 8.12], [10.22, 9.64, 5.8], [4.12, 6.53, 5.77], [2.19, 5.16, 10.74], [3.61, 3.9, 8.79], [4.83, 9.09, 5.47], [2.02, 3.79, 6.41], [5.8, 0.29, 8.81], [6.82, 5.47, 5.02], [4.2, 9.35, 7.91], [4.34, 10.09, 1.4], [1.33, 0.63, 6.36], [9.58, 1.99, 1.71], [0.05, 5.01, 4.75], [10.72, 5.29, 0.65], [10.03, 8.33, 8.17], [4.29, 3.99, 4.84], [8.31, 6.84, 9.79], [3.5, 0.7, 3.64]], "Zr": [[7.48, 5.83, 8.35], [8.73, 6.0, 1.06], [2.86, 2.39, 4.55], [4.94, 0.98, 2.15], [10.31, 3.95, 9.98], [10.88, 10.29, 7.72], [10.85, 0.7, 10.87], [0.07, 4.72, 6.85], [8.86, 8.22, 6.34], [5.15, 2.16, 8.19], [3.72, 4.86, 6.91], [10.62, 0.8, 4.99], [5.9, 7.4, 5.05], [3.17, 8.25, 6.52]]}}, "density": {"method": "The volume that VASP's r²SCAN+rVV10 gave after the learned potential's quench.", "known_error": "It was 4% from the measured density (root mean square) in 45 oxide glasses and dense films.", "g_per_cm3": 7.33}, "thermal_conductivity": {"method": "Calculated by the harmonic theory of Allen and Feldman, in r²SCAN+rVV10 without spin, by our plane-wave PAW DFT code. That relaxed the cell's atoms again at its volume, to 0.003 eV/Å, and found its force constants by perturbation theory, at 500 eV and Γ. They were interpolated to 4×4×4 wavevectors, with the long-ranged forces of the Born charges. A mode's diffusivity sums its couplings to the others by the heat flux, and we gave that sum's delta function a Gaussian's standard deviation of 1.1 meV, which is four spacings of the lower half of the modes. The modes have Bose–Einstein statistics, and the structure is frozen at every temperature. Anharmonicity, the long free paths of sound waves, any electrons' heat and a film's interfaces are left out.", "known_error": "It usually reads low, and it failed its check on films. For about 55 bulk oxide glasses at room temperature, it gave a median 0.8 of the measured value, and 0.65 to 1.1 for eight in ten. About a quarter of those were measured as diffusivities, which we multiplied by our own heat capacities. For 19 oxide and nitride films the median was 0.8 too, but that range was 0.5 to 1.6, and it predicted the changes between one laboratory's films no better than assuming none. In–Zn and In–Ga–Zn oxides read 0.45 to 0.75, and no oxide of Hf or Zr could be checked. Other temperatures are nearly unchecked, and the cold values can be much lower still, as Si₃N₄'s was at 100 K.", "at_300_k_w_per_m_k": 0.885, "along_x_y_and_z_at_300_k_w_per_m_k": [0.854, 0.919, 0.882], "by_temperature_w_per_m_k": {"100 K": 0.44, "150 K": 0.612, "200 K": 0.737, "250 K": 0.824, "300 K": 0.885, "400 K": 0.959, "500 K": 0.999, "600 K": 1.02}}, "dielectric_response": {"method": "Perturbation theory in r²SCAN+rVV10 by our DFT code, on a shifted 2×2×2 mesh, with the ions' part from the harmonic modes at Γ. One soft mode can dominate that part in a cell.", "known_error": "These weren't themselves checked against measurements. In 356 oxide cells both constants were a median 2% above those of a method in VASP, whose static constant erred by about 25% against measured oxides. That one was 1.6 to 1.8 times too high for five of nine films with much La or Zr, and only 0.4 to 0.6 of the four highest measured constants, those of Nb₂O₅, SrTa₂O₆, LaLuO₃ and a bismuth borate.", "electronic_dielectric_constant": 4.58, "static_dielectric_constant": 23.8, "mean_born_charges_e": {"Hf": 4.97, "La": 4.34, "O": -2.58, "Zr": 5.05}}, "notes_on_the_results": {"remarks": ["1 of the 6 melts showed Bragg peaks at first, and ended amorphous only when cooled again, faster."]}, "run_times": ["r²SCAN+rVV10 relaxation, perturbation theory with a field and Allen–Feldman sums in our DFT code (101 atoms): 1,334 s on 16 vCPUs (AMD EPYC)."]}